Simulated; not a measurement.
{"formula": "PdCu2Zn", "space_group": "P4/mmm", "property": "optical response and colour of a metal", "method": {"name": "r²SCAN", "program": "dft", "known_error": "In our tests on 21 metals, its reflectance near 633 nm missed the measured one by 4 percentage points in the median, but by 19 to 28 in copper, TiN and AuAl₂, and in an earlier test by 38 in VN."}, "notes": ["The spectrum is that of independent particles, without local fields or spin–orbit coupling. The free electrons' damping isn't calculated, but taken as 0.1 eV. The transitions between bands are smeared by 0.1 eV, and their lifetimes, which would smooth peaks and dips, are left out.", "A reflectance is a flat surface's at normal incidence, and the colour is that of its mirror reflection in daylight. They and ε are means over polarisations. The film is free-standing and has that mean ε, and the sunlight is AM1.5G. The sphere is far smaller than the wavelength, and a value for a range is a mean over photon energy.", "r²SCAN puts the filled d bands of Cu too high, so any transitions from them begin too low, in a true metal by some tenths of an eV.", "The lowest plasmon is taken as the first energy at which ε₁ rises through zero with an ε₂ under 2, or under 5 if that zero is sharp."], "values": {"unscreened_plasma_energy_of_free_electrons_eV": 6.47, "least_unscreened_plasma_energy_over_polarisations_eV": 4.95, "polarisation_of_plasmon_and_onset": "across c", "lowest_plasmon_eV": null, "interband_onset_eV": null, "reflectance_percent": {"450 nm": 60, "550 nm": 65, "633 nm": 71, "650 nm": 71}, "permittivity_at_633_nm": {"ε1": -14, "ε2": 18}, "interband_ε2": {"0.5 eV": 27, "0.75 eV": 28, "1 eV": 33, "1.25 eV": 27, "1.5 eV": 24, "2 eV": 16, "3 eV": 8.3, "5 eV": 5.9}, "plasmonic_quality_−ε1/ε2_at_633_nm": 0.79, "colour_CIELAB": {"L*": 85, "a*": 1, "b*": 5, "C*": 5}, "sunlight_absorbed_by_an_opaque_piece_percent": 31, "daylight_through_a_10_nm_film_percent": 26, "width_of_hyperbolic_range_eV": 0.0, "absorption_of_a_small_sphere_in_water_um2_per_um3": {"400 to 700 nm": 20, "700 to 1350 nm": 4.0}, "mean_interband_ε2_from_800_to_2500_nm": 28}, "structure": {"cell": {"a": 3.665, "c": 3.802}, "sites": [["Pd", "1a", 0, 0, 0], ["Cu", "2e", 0, 0.5, 0.5], ["Zn", "1c", 0.5, 0.5, 0]], "relaxed_in": "r²SCAN", "starting_structure": "a calculated one from the Alexandria database"}, "ground_state": {"method": "r²SCAN", "program": "dft", "energy_above_hull_meV_per_atom": 24, "magnetic_order": "none"}, "notes_on_the_results": {"notes": ["The free electrons' plasma energy is 6.47 eV (7.1 across c and 5.0 along c). The plasmon is given for light polarised across c, where the crystal conducts best. That polarisation's ε₁ first rises through zero at 4.54 eV, but with an ε₂ of 6.5 that is too damped to count as a plasmon. That polarisation has no plasmon up to 24 eV.", "Up to 8 eV, the mean ε₂ of the transitions between bands has a local peak of 33 at 1.0 eV. For light polarised across c, the ε₂ of the transitions between bands is already over 1 at 0.3 eV, the lowest energy that is looked at, so no onset is given.", "At 633 nm, depending on the polarisation, it reflects 72% across c and 68% along c, a contrast of 4 points.", "The absorption of a small sphere of it in water has no strong, clear peak between 0.5 and 5 eV, but rises to 79 μm² per μm³ by 5 eV. The sphere's plasmon needs ε₁ near −3.5 and a small ε₂.", "From 7.56 eV to 7.88 eV, ε₁ is negative for one polarisation and positive for another, and that is the widest of several such stretches. But to count as hyperbolic it has to be larger in size than ε₂ in both, and no such range is 0.05 eV wide. Within that stretch it comes nearest at 7.68 eV, where ε is −0.43 + 3.2i across c and 0.04 + 3.5i along c."]}, "run_times": {"this_property": ["r²SCAN single point with independent-particle optics (4 atoms, 1,134 k-points, 567-point k-mesh for the optics, 58 bands, k·p interpolation between the k-points): 29 s on 4 vCPUs (AMD EPYC)."]}}